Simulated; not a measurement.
{"property": "core-level binding energies and their shifts (XPS)", "surface": "bare α-Al₂O₃(1-102)", "species": "H2S (hydrogen sulfide), after a reaction on the surface. It is split into SH (bonded to the surface's Al) and H (bonded to the surface's O). Within the adsorbate 1 S–H bond opened.", "structure_from": "r²SCAN+rVV10 in our DFT code relaxed it, after a search with a learned potential. That search was for the whole adsorbate and met this product on the way, so other products may lie lower, and the barrier to it wasn't calculated. In that functional it lies at -1.40 eV from the clean slab and the free adsorbate.", "series": ["Core levels of the products of the adsorption of the hydrides of Si, P, S and Cl on bare α-Al₂O₃(1-102), changing the element", "Core levels of the products of the adsorption of H2S on bare Al₂O₃, changing its form and face", "Core levels of the products of the adsorption of H2S on α-Al₂O₃(1-102), changing how the surface is ended"], "slab": "The slab was cut from the bulk crystal, with 3 layers of five planes, of which the lowest is held. Its back is bare and relaxed. Here its cell has 90 O, 60 Al, S and 2 H in all, on 1.22 nm², which makes 0.82 of the added species per nm².", "definition": "A binding energy is the energy that takes one electron out of that atom's core shell, with the other electrons relaxed and the nuclei held, as in the main line of an X-ray photoelectron spectrum (XPS). It counts from the clean face's vacuum level, with the substrate's own lines held where they are on the clean face, as spectra are aligned in practice. A measured spectrum counts from the sample's Fermi level, and so lies several eV lower, so it's the distances between the lines here, the substrate's included, that compare with one. A shift is this line less the other, so that a positive one is a higher binding energy. Its initial-state part is the change in the depth of the shell's Kohn–Sham level without a hole, and its final-state part is the rest, which is negative where the hole is better screened. Satellites, multiplets and vibrations are left out.", "method": "Plane-wave PAW DFT in VASP 6.6.1, in r²SCAN, HSE06 and PBEsol, all on that one structure, with a cutoff of 450 eV, real-space projectors, Gaussian smearing of 0.05 eV, the Γ point, and the Coulomb kernel cut off across the vacuum. The PAW files are O, Al_GW, S_GW and H. Each energy is the difference of two self-consistent total energies, with and without the hole (ΔSCF). The hole is spherical and has no spin, and the rest of the core is frozen. The runs have no spin. The electron leaves the slab. Our own classical correction turns the thin slab, with a hole in every cell, into a thick solid with one hole. It treats the hole as a charge in a layered dielectric (after Komsa and Pasquarello, Phys. Rev. Lett. 110, 095505, 2013), whose permittivity is the slab's own answer to a field in r²SCAN. With a hole the bands' fillings are held, with few or no empty bands, so VASP's warnings of too few bands and of their order are expected. The energy is minimised until a step gains under 3 meV, or for at most 16 steps (twice, if those still gain over 30), in PBEsol from the ground state's orbitals, and then in each other functional from the last one's. That aims at the state which grows out of the ground state, though where the hole pulls an empty level down, electrons can drift into it. Charges are Bader's, from critic2, and count the hole's own. They're only a rough guide to a shift, since a hole makes its atom's basin swell, and the border between two atoms of one element moves easily. So a species' gain of Bader electrons overstates what the hole draws from the slab, most of all where its atom is bonded to the surface. A bond here is a distance within about 0.4 Å of the sum of two covalent radii.", "scale": "The calculation gives only differences, so each functional is made to match one measured line of each element, which no shift depends on: S 2p3/2 at 170.2 eV in H2S gas (as given by Jolly, 1980); Al 2p3/2 at 72.7 eV from the Fermi level in aluminium (as given by Preobrajenski et al., 2021), with HSE06 made to match r²SCAN on AlCl3 gas instead; O 1s at 539.9 eV in H2O gas (as given by Ozaki et al., 2016). ", "known_errors": "Our lab check was on OH, water and small molecules on oxides, half of them on TiO₂. r²SCAN missed 14 measured shifts between two lines of one element in one sample by 0.30 eV on average, or 11% of their mean size (HSE06 by 0.31 eV and PBEsol by 0.29 eV), and by 1.1 at most, and had the right sign in 14 of the 14 of 0.2 eV or more. It missed 4 distances between lines of unlike elements by 0.34 eV on average, or 0.16% (HSE06 by 0.26 eV and PBEsol by 0.53 eV), and by 0.5 at most. That met our own marks. It had no case like this one, with such a species on this sort of substrate, so these values' errors may be larger. The scale of Al is set in a metallic crystal, and carries over to other materials less well. On such scales r²SCAN's binding energies of gases were off from measurements by -0.1 to +0.1 eV for Sn, -1.2 to -0.3 eV for Ti, -1.1 to -0.3 eV for Cr, +0.3 to +0.4 eV for Fe and +0.2 to +0.9 eV for Co (at most 0.3%), and no other element was tested. A distance between such a line and another element's has that error too, and shifts between like compounds should be surer. On the molecules by which we chose the PAW files, r²SCAN's shifts differed on average from those of all-electron PySCF, whose whole core relaxes, by 0.29 eV for S (6%; 6 molecules; 0.05 eV in the final-state part alone), 0.15 eV for Al (6%; 6 molecules; 0.09 eV in the final-state part alone) and 0.03 eV for O (2%; 8 molecules; 0.05 eV in the final-state part alone). In tests on a few insulators and semiconductors, a line moved by 0.03 eV on average and 0.16 at most with the holes twice as far apart, at the same coverage (21 holes, in PBEsol); by 0.03 eV on average and 0.10 at most with a thicker slab (9 holes, in PBEsol); by 0.01 eV on average and 0.08 at most with a finer k-mesh (15 holes, in PBEsol); by 0.03 eV on average and 0.13 at most with a cutoff of 600 eV and exact projectors (9 holes, in r²SCAN). Between our thin slabs of one compound, the distance of the substrate's own lines from each other varies by up to about 0.4 eV (0.7 in SrTiO₃). No shift of a surface species from a free molecule was checked against measurements, and such a one also has the error of the face's vacuum level. The lines are for this coverage, and include the field of the species in the other cells. In three PBEsol tests outside metals, a quarter of the coverage moved a line by 0.14 to 0.37 eV, or 14 to 27% of the species' change to the vacuum level. A line also depends on its structure: bonds 0.02 Å shorter moved one molecule's Hf 4f by 0.22 eV.", "substrate": {"about": "Its own lines are of a hole on one atom near the clean slab's middle, which is only 4 Å under its outermost atoms, moved by their initial-state shifts to the mean of that element's atoms there.", "binding_energy_eV": {"Al 2p3/2": {"r²SCAN": 79.17, "HSE06": 79.05, "PBEsol": 78.95}, "O 1s": {"r²SCAN": 536.02, "HSE06": 535.91, "PBEsol": 536.13}}, "standard_deviation_of_those_atoms'_levels_in_r²SCAN_eV": {"Al": 0.0, "O": 0.06}, "electronic_permittivity_in_the_slab's_middle_in_r²SCAN": 3.1, "change_of_the_vacuum_level_from_the_clean_face's_in_r²SCAN_eV": 0.4}, "lines": [{"line": "S 2p3/2", "atom": "S1", "which_is": "S in SH, bonded to H, and to Al of the surface", "atoms_like_it_with_itself": 1, "bond_lengths_ang": {"H": [1.35], "surface Al": [2.31]}, "hydrogen_bonds": ["accepted from O, 2.07 Å from the H"], "height_over_the_clean_face's_outermost_heavy_atom_ang": 2.0, "binding_energy_eV": {"r²SCAN": 167.04, "HSE06": 167.01, "PBEsol": 167.12}, "shifts": [{"from": "free H2S's S bonded to 2 H", "eV": {"r²SCAN": -3.16, "HSE06": -3.19, "PBEsol": -3.08}, "initial-state_part_in_r²SCAN_eV": -1.32, "final-state_part_in_r²SCAN_eV": -1.84}], "in_r²SCAN": {"bader_charge_without_and_with_the_hole_e": [-0.64, -0.35], "species'_gain_of_bader_electrons_with_the_hole": 0.21, "correction_for_the_hole's_images_already_included_eV": 2.9}}, {"line": "Al 2p3/2", "atom": "Al2", "which_is": "surface Al bonded to 5 O, and to S of the species", "atoms_like_it_with_itself": 1, "bond_lengths_ang": {"O": [1.78, 1.83, 2.05, 2.1, 2.22], "species S": [2.31]}, "height_over_the_clean_face's_outermost_heavy_atom_ang": 0.0, "binding_energy_eV": {"r²SCAN": 79.0, "HSE06": 78.91, "PBEsol": 78.8}, "shifts": [{"from": "the substrate's own line", "eV": {"r²SCAN": -0.18, "HSE06": -0.13, "PBEsol": -0.15}, "initial-state_part_in_r²SCAN_eV": -0.2, "final-state_part_in_r²SCAN_eV": 0.02}], "in_r²SCAN": {"bader_charge_without_and_with_the_hole_e": [2.48, 2.75], "correction_for_the_hole's_images_already_included_eV": 2.68}}, {"line": "O 1s", "atom": "O3", "which_is": "surface O bonded to H and 3 Al", "atoms_like_it_with_itself": 1, "bond_lengths_ang": {"H": [1.01], "Al": [1.85, 1.96, 2.15]}, "hydrogen_bonds": ["donated to S, 2.07 Å from the H"], "height_over_the_clean_face's_outermost_heavy_atom_ang": 0.1, "binding_energy_eV": {"r²SCAN": 537.47, "HSE06": 537.41, "PBEsol": 537.49}, "shifts": [{"from": "the substrate's own line", "eV": {"r²SCAN": 1.46, "HSE06": 1.5, "PBEsol": 1.37}, "initial-state_part_in_r²SCAN_eV": 1.19, "final-state_part_in_r²SCAN_eV": 0.27}], "in_r²SCAN": {"bader_charge_without_and_with_the_hole_e": [-1.55, -0.96], "correction_for_the_hole's_images_already_included_eV": 2.68}}], "agreement_of_the_functionals": {"shifts_whose_sign_they_agree_on": 3, "shifts_whose_sign_they_disagree_on": 0, "their_mean_span": "0.10 eV, or 6% of the shifts' mean size"}, "clean_face's_top_atoms'_binding_energies_in_r²SCAN_eV": ["O bonded to 3 Al, 0.0 Å deep: 535.25", "Al bonded to 5 O, 0.4 Å deep: 79.54", "O bonded to 4 Al, 0.9 Å deep: 536.36", "Al bonded to 6 O, 1.7 Å deep: 79.37", "O bonded to 4 Al, 2.1 Å deep: 536.14"], "structure": {"about": "In Å, with z along the outward normal. The atoms with lines are numbered, and the rest of the species and the slab's nearest atoms follow.", "cell_ang": [[10.798, 0.0, 0.0], [0.674, 11.272, 0.0], [0.0, 0.0, 22.0]], "atoms": ["S1 0.00 0.00 0.00", "Al2 0.83 -0.65 -2.06", "O3 -1.63 1.70 -1.91", "H 0.89 0.99 0.18", "H -1.30 1.09 -1.18", "O 2.62 -0.58 -2.02", "O 0.65 -2.47 -2.02", "Al -3.39 1.58 -2.47", "Al -0.17 2.88 -2.48", "O 0.60 1.18 -2.95", "O -1.06 -0.86 -2.94", "Al -1.10 0.77 -3.78", "O 1.19 -1.28 -4.15", "O -0.98 2.76 -4.14", "O -1.10 4.32 -2.04", "Al -0.26 -2.48 -3.69", "O -3.54 -0.17 -2.03", "O -2.93 0.97 -4.15", "O -3.53 3.38 -2.95", "Al 2.95 -1.41 -3.69", "Al -2.06 4.24 -3.72", "O 3.06 2.07 -2.04", "Al 2.12 1.95 -3.72", "Al 3.94 0.58 -2.44", "Al 1.52 -3.93 -2.43", "O 3.23 0.53 -4.16", "O 3.15 -3.13 -2.95", "Al -2.67 -1.67 -2.43"]}, "run_times": ["the ground state of a slab in VASP, in PBEsol and then r²SCAN and then HSE06, with its answer to a field (153 atoms): 1,169 s on 16 vCPUs (AMD EPYC).", "a core hole of a slab in VASP, in PBEsol and then r²SCAN and then HSE06, 3 runs (153 atoms): 613 to 845 s each on 16 vCPUs (AMD EPYC, Intel Xeon)."]}